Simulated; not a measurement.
{"formula": "AgAl5Se8", "space_group": "C2", "property": "spin–orbit splittings at the band edges", "method": {"name": "r²SCAN with spin–orbit coupling", "program": "dft", "known_error": "In our tests on 11 semiconductors with no atom heavier than tellurium, r²SCAN's split-off energies were typically 5% under the measured ones (in Carrier and Wei, arXiv:cond-mat/0403409), while its gaps are usually too narrow, and its spin splittings have had only one test against measurement (Sakano et al., arXiv:1205.3005)."}, "notes": ["The bands, and so the gap, were made self-consistent with spin–orbit coupling, with no atom moved.", "The remaining notes are on the crystal's structure and ground state.", "r²SCAN puts Cu's and Ag's filled d levels too high, so such a compound's gap is typically 0.6 to 1.1 eV too narrow, and can close."], "values": {"r²SCAN_gap_without_the_coupling_eV": 1.75, "r²SCAN_gap_with_the_coupling_eV": 1.72, "valence_top_at": "Γ", "conduction_bottom_at": "Γ", "valence_split_off_energy_eV": 0.17, "valence_spin_splitting_meV": 3, "valence_spin_splitting_coefficient_α_eV_Å": 0.08, "conduction_spin_splitting_meV": 0, "conduction_spin_splitting_coefficient_α_eV_Å": 0.09}, "structure": {"cell": {"a": 7.947, "b": 10.951, "c": 7.997, "beta": 90.53}, "sites": [["Ag", "2a", 0, 0, 0], ["Al", "2a", 0, 0.4781, 0], ["Al", "2b", 0, 0.01, 0.5], ["Al", "2b", 0, 0.492, 0.5], ["Al", "4c", 0.2365, 0.2435, 0.2487], ["Se", "4c", 0.0048, 0.6182, 0.7517], ["Se", "4c", 0.018, 0.1365, 0.7348], ["Se", "4c", 0.241, 0.3534, 0.9953], ["Se", "4c", 0.2431, 0.8702, 0.4977]], "relaxed_in": "r²SCAN", "starting_structure": "a guess, made by putting other elements into another crystal's structure, and relaxing or resizing it with learned potentials"}, "ground_state": {"method": "r²SCAN", "program": "dft", "energy_above_hull_meV_per_atom": 9, "magnetic_order": "none"}, "notes_on_the_results": {"notes": ["Without the coupling, the valence edge at Γ has three levels within 208 meV. With it, the second pair of levels there lies 141 meV lower than the first, and the third 289 meV lower. That fits one threefold level which the crystal field has split, with a split-off energy of 169 meV, though the levels' orbitals weren't examined.", "Without the coupling, the conduction edge isn't a threefold level that lies clear of the other bands, so it gets no split-off energy.", "Spins at the valence edge: the band's two branches lie 2.7 meV apart. The edge lies 0.016 Å⁻¹ from Γ, where time reversal makes them meet, and under 1 meV higher than the band there. Near Γ they part by 2αk, with a linear coefficient α of 0.08 eV Å along [0 1 0], 0.05 roughly along [0 0 1], and next to nothing at right angles to both. The spins turn the opposite way to k as k goes round the point, in Dresselhaus's pattern. Their component along any one axis makes up at most 76% of their squared length, with each direction of k weighted by its splitting squared. But the spin–orbit field that splits the branches keeps less to one axis than the spins do, since they follow it more fully along some axes than along others. The field's share, which is the largest α² over the sum of α² along α's three principal axes, is 71%, and counts as the overall share. Rashba's pattern makes up 11% of the spins' squared length, with the same weights.", "Spins at the conduction edge: the band's two branches lie within 1 meV of each other. Near Γ they part by 2αk, with a linear coefficient α of 0.09 eV Å roughly along [0 0 1], under 0.05 roughly along [1 0 0], and next to nothing at right angles to both. The spins mix Rashba's pattern with Dresselhaus's. Their component along any one axis makes up at most 88% of their squared length, with each direction of k weighted by its splitting squared. Rashba's pattern makes up 83% of the spins' squared length, with the same weights."]}, "run_times": {"this_property": ["r²SCAN+SOC single point with band energies (14 atoms, 30 k-points, with a search for the band edges over many further k-points): 64 s on 16 vCPUs (AMD EPYC)."]}}